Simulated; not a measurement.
{"formula": "LaNi2Al", "space_group": "Pmmn", "property": "Bader charges", "method": {"name": "r²SCAN, with Bader's analysis of the density", "program": "our DFT code", "known_error": "In our tests on over 100 crystals, our DFT code's and VASP's mean charges of an element differed by 0.01 e in the median, and by about 0.3 e at most, in perchlorates, where our DFT code's match a calculation with all the electrons."}, "notes": ["A Bader charge is not an oxidation state: in a salt it's usually smaller, and in an alloy it also counts how the atoms share the space.", "Our own script averages the atoms' charges, and gives any maximum of the density on a bond between two like atoms of a non-metal or metalloid to those atoms.", "Electrons between the atoms, as in an electride, count as an atom's unless the density has a maximum there."], "values": {"mean_charges_e": {"La": 1.37, "Ni": -1.38, "Al": 1.39}, "mean_basin_volumes_Å3": {"La": 23.3, "Ni": 20.0, "Al": 10.7}}, "structure": {"origin_choice": 2, "cell": {"a": 4.218, "b": 6.596, "c": 5.32}, "sites": [["La", "2a", 0.25, 0.25, 0.1444], ["Ni", "4e", 0.25, 0.061, 0.6208], ["Al", "2b", 0.25, 0.75, 0.3748]], "relaxed_in": "r²SCAN", "starting_structure": "a calculated one from the Alexandria database"}, "ground_state": {"method": "r²SCAN", "program": "our DFT code", "energy_above_hull_meV_per_atom": 7, "magnetic_order": "none"}, "notes_on_the_results": {"notes": ["The remaining notes are on the crystal's structure and ground state.", "The crystal lies 7 meV per atom above another structure of this formula, one from Alexandria in space group R-3m."]}, "run_times": {"this_property": ["Our DFT code, r²SCAN single point with Bader charges (8 atoms, 630 k-points): 82 s on 4 vCPUs (Intel Xeon)."]}}